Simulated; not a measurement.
{"formula": "ZnGaAsS", "space_group": "R3m", "property": "point defect", "of": {"defect": "S vacancy"}, "method": {"name": "HSE06 supercell at one k-point, with the atoms held where r²SCAN left them after a search in PBEsol, and corrected for its size", "program": "VASP 6.6.1, with our DFT code for the band gap and the permittivities, and pydefect 0.10.1 for the correction", "known_error": "Seven anion vacancies' levels were 0.5 eV from measured ones on average."}, "notes": ["Charges from +2 to −4 were calculated, in a supercell of 48 atoms whose images lie 10.4 Å apart. There, at one mean-value k-point, away from Γ, VASP relaxed 20 defect structures with PBEsol, and then, with r²SCAN, the best at each charge that the defect held. A relaxation stops, often at its first step in the second functional, once it is predicted to gain under 4 meV more in the first or 8 meV in the second, and that gain is counted. One that runs out of steps may have up to 50 meV left. The size correction (after Kumagai and Oba) uses a static permittivity of 10.7 to 11.1 by axis.", "VASP then ran HSE06 on six of the defect's structures and on the perfect cell, with the atoms held. Those are the states that were stable in r²SCAN or might become so, and the hybrid hasn't tested any other charge. The valence-band top is the perfect cell's highest level, moved by r²SCAN's step from its k-point to the true top, and the gap of 1.9 eV is HSE06's by our DFT code.", "The remaining notes are on the crystal's structure and ground state.", "The gap in r²SCAN is typically 20 to 30% too narrow, by our tests."], "caution": "Some of these results are doubtful; see the notes after them.", "values": {"host_band_gap_eV": 1.92, "stable_charges": [2, 0, -2], "further_charges_may_be_stable": true, "transition_levels": [{"charges": "+2/0", "above_valence_band_eV": 0.51, "below_conduction_band_eV": 1.41}, {"charges": "0/-2", "above_valence_band_eV": 1.67, "below_conduction_band_eV": 0.25}]}, "structure": {"cell": {"a": 3.922, "c": 19.163}, "sites": [["Zn", "3a", 0, 0, 0], ["Ga", "3a", 0, 0, 0.4974], ["As", "3a", 0, 0, 0.8732], ["S", "3a", 0, 0, 0.3748]], "relaxed_in": "r²SCAN", "starting_structure": "a calculated one, made by putting other elements into a structure from the Materials Project or the Crystallography Open Database and relaxing it with the learned potential PET-OMat"}, "ground_state": {"method": "r²SCAN", "program": "our DFT code", "energy_above_hull_meV_per_atom": 40, "magnetic_order": "none"}, "notes_on_the_results": {"notes": ["As the Fermi level rises through the gap, the defect's charge goes from +2 to 0, then −2. (+2/0) lies 0.51 eV above the valence-band top and 1.41 eV below the conduction-band bottom. It takes more than one electron at once (negative U), and there the charge +1 lies 0.26 eV higher. (0/−2) lies 1.67 eV above the valence-band top and 0.25 eV below the conduction-band bottom. It takes more than one electron at once, but there the charge −1 lies 0.08 eV higher, so near that a negative U isn't shown.", "Counting from the valence-band top, the study from r²SCAN's energies, in the same gap, has (+2/0) at 0.42 eV; (0/−2) at 1.53 eV.", "At a charge of +2, its nearest Ga (at first 2.35 Å away) moves about 0.45 Å outwards, and its 3 nearest Zn (at first 2.40 Å away) move about 0.6 Å outwards. At a charge of 0, its nearest Ga (at first 2.35 Å away) moves about 0.65 Å inwards, and its 3 nearest Zn (at first 2.40 Å away) move by up to 0.5 Å outwards and 0.4 Å inwards. At a charge of −2, its nearest Ga (at first 2.35 Å away) moves about 0.75 Å inwards, and its 3 nearest Zn (at first 2.40 Å away) move about 0.35 Å inwards.", "That near the conduction-band bottom, and at so high a charge, (0/−2) may not lie in the gap at all, given the error of the correction for the cell's size.", "The study in r²SCAN has these doubts, which the hybrid hasn't tested. With the Fermi level at the conduction-band bottom, As on S's site and a distant vacancy of As together cost 0.6 eV less, so there this vacancy may turn into such a pair."]}, "run_times": {"this_property": ["Our DFT code, r²SCAN single point (4 atoms, 108 k-points): 7 s on 4 vCPUs (Intel Xeon).", "Our DFT code, HSE06 single point with band energies (4 atoms, 196 k-points, bands at 1 k-point): 32 s on 16 vCPUs (AMD EPYC).", "Our DFT code, r²SCAN single point with band energies (4 atoms, 256 k-points, bands at 4 k-points): 6 s on 4 vCPUs (AMD EPYC).", "Our DFT code, r²SCAN DFPT Γ-point phonons, permittivity and Born charges with their ground state (4 atoms, 256 k-points, 864-point k-mesh for the density and further k-points of its own for the field's response): 91 s on 4 vCPUs (AMD EPYC).", "pydefect, finite-size charge corrections, 28 runs: 2 to 3 s each on 4 vCPUs (AMD EPYC), summing to 71 s.", "Its runs, timed or not, include those on the perfect crystal, and the semilocal search for the defect's structures."]}}